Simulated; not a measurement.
{"formula": "Cu3SnO4", "space_group": "I-42m", "property": "magnetic ground state among collinear orders", "method": {"name": "r²SCAN+U (U = 3 eV on Cu)", "program": "dft", "known_error": "It can choose the wrong order, or give one to a crystal that really has none, and on three antiferromagnets of divalent Cu in our tests, r²SCAN with a U made the strongest coupling 1.3 to 1.9 times the measured one. Its competing phases and elements may have used one too. Put on one zero, their energies agreed within 0.13 meV per atom in nine of ten, but about one magnetic run in fifty ended in another state."}, "notes": ["The moments are spins alone, and a site's is that within a sphere whose radius is about 0.4 of its atom's shortest bond.", "A label such as Cu1 counts that element's sites, in the structure's order.", "The values with spin–orbit coupling rest on a further run, with no atom moved and the spins started along c. All the others leave it out."], "caution": "Some of these results are doubtful; see the notes after them.", "values": {"magnetic_order": "ferromagnetic", "kind_of_order_is_decided_in_this_method": false, "net_moment_μB_per_formula_unit": 1.02, "magnetisation_T": 0.12, "site_moments_μB": {"Cu1": 0.52, "Cu2": 0.13, "O": 0.07}, "spin_polarisation_at_fermi_level_percent": -92, "with_spin_orbit": {"sizes_of_spin_moments_μB": {"Cu": {"from": 0.13, "to": 0.51}}, "net_spin_moment_μB_per_formula_unit": 1.0}, "without_it_on_the_same_k_points": {"sizes_of_spin_moments_μB": {"Cu": {"from": 0.13, "to": 0.52}}, "net_spin_moment_μB_per_formula_unit": 1.01}, "list_of_orders": [{"order": "parallel spins", "energy_meV_per_magnetic_atom": 0}, {"order": "spins opposed in half of the Cu1–Cu1 pairs at 4.77 Å and half at 5.62 Å", "energy_meV_per_magnetic_atom": 3.9}, {"order": "spins opposed in all of the Cu1–Cu1 pairs at 4.77 Å and half at 5.62 Å", "energy_meV_per_magnetic_atom": 4.1}, {"order": "spins opposed in none of the Cu1–Cu1 pairs at 4.77 Å and all at 5.62 Å", "energy_meV_per_magnetic_atom": 10.4}]}, "structure": {"cell": {"a": 4.77, "c": 8.992}, "sites": [["Cu", "2a", 0, 0, 0], ["Cu", "4d", 0, 0.5, 0.25], ["Sn", "2b", 0, 0, 0.5], ["O", "8i", 0.2522, 0.2522, 0.1164]], "relaxed_in": "r²SCAN+U (U = 3 eV on Cu)", "starting_structure": "a guess, made by putting other elements into a known structure and scaling its cell"}, "ground_state": {"method": "r²SCAN+U", "program": "dft", "energy_above_hull_meV_per_atom": 272}, "notes_on_the_results": {"notes": ["By their coarse meshes of k-points, the list's energies can be several meV off.", "The polarisation is averaged over about 0.1 eV, and is negative since it favours the minority spin.", "The magnetic order is undecided, since the lowest states are too close to rank with confidence. One of them has opposed spins and no net moment, and the values are for another.", "This is the lowest state found from nine collinear starts. The list's distances and energies, per magnetic atom, are from rougher runs with fewer k-points, on the structure relaxed from parallel spins. With the full k-points, and relaxed only where that promised a gain, the best other state lies 3.8 meV per magnetic atom higher. The list leaves out the state without moments, which lies at +221. The atoms that count as magnetic here are 1/3 of the Cu.", "The electrons with a U may settle in several states, and this is the lowest that a search found in this cell.", "The crystal comes out as a metal with its U, which suits insulators: a U favours moments, and an order of charges or orbitals that would open a gap can be missed."]}}